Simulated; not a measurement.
{"subject": "a clean grain boundary", "material": "SnO2 (rutile)", "boundary": "(312) twin boundary", "method": "Plane-wave PAW DFT in our DFT code, at 0 K, without vibrations or spin–orbit coupling. The cell is a periodic bicrystal of 162 atoms, with two equivalent boundaries about 15 Å apart. r²SCAN relaxed its atoms (to 0.01 eV/Å, from a shaken start in place of the program's test for saddles) and its third vector, with the other two held at r²SCAN's bulk lattice. The boundary's energy is the bicrystal's excess over the perfect crystal, on the same k-points in the plane. The work of separation is the energy to part one boundary into two faces in the same repeat, so it has no plastic work and no larger reconstruction. The faces are as the cut leaves them, and may keep part of the boundary. r²SCAN relaxed the faces on a coarser mesh, and their energy is on the bicrystal's. The values in HSE06 and PBEsol are single points on r²SCAN's structures, scaled evenly to each method's own bulk volume. The bicrystal's mesh has 6 k-points (5 in HSE06), a Gaussian smearing of 0.01 eV is extrapolated to none, and the smooth cutoff's middle is 540 eV in r²SCAN, 510 eV in HSE06 and 510 eV in PBEsol. The search for lower electronic states was on for these energies.", "search": "Potentials only proposed the structures. 6,724 trials, many with annealing, varied the grains' slide and the boundary's number of atoms, in one coincidence cell alone, at the crystal's own composition. Most ran on the learned potential NEP89, and the learned potential PET-MAD ranked the best. The first two searches, which were independent, did not end on the same energy. r²SCAN relaxed 4 candidates, and this is the lowest that ended soundly, or the simplest within 0.003 J/m² plus 0.7% of it. The cut is the weakest that the potential found among 78 flat and wavy ones.", "lab_check": "Too few measurements could be compared to pass or fail our energies of oxides' boundaries. The mean error of r²SCAN was 0.83 J/m² for 2 loosely measured polycrystals, MgO and Al₂O₃ (45% of their size). Two or three ordered boundaries stood for each.", "our_tests": "These are of samples from all our crystals. Of 62 boundaries searched again, about three times as long and from other seeds, 4 fell by 3 to 5% in energy and no other by over 1%. In 30, grains 1.7 times as thick changed the energy by 1.3% on average (at most 6.5%), and the excess volume by 0.03 Å (10% of its mean). Relaxing 13 again, with no symmetry and the program's own tolerances and test for saddles, left 12 within 0.5%, while one grain of the other transformed. On six, VASP's r²SCAN was within 3% of our DFT code's in the work of separation, and in the energy within 4%, or 0.003 J/m² for a twin of 0.02.", "doubts": ["Its work of separation is an upper bound, as a larger repeat or a further search may find a weaker cut.", "Some of these results are doubtful; see the notes after them."], "geometry": {"relation": "The upper grain is the lower one turned by 180° about the boundary's normal.", "disorientation_deg": 93, "lower_grain's_directions": {"x": "[1-1-1]"}, "r²SCAN_lattice_constants_A": [4.76, 4.76, 3.201], "in_series": ["twins by 180° about the boundary's normal"]}, "boundary_energy_J_m2": {"r²SCAN": 1.971, "HSE06": 2.01, "PBEsol": 1.769}, "work_of_separation_J_m2": {"r²SCAN": 2.0, "HSE06": 1.69, "PBEsol": 1.77}, "agreement": "The methods agree on the sign of the boundary's energy, and span 12% of r²SCAN's value. The methods agree on the sign of the work of separation, and span 16% of r²SCAN's value.", "r²SCAN_plain_faces": {"about": "r²SCAN relaxed the perfect crystal's slab, 14 Å thick or more and in its smallest repeat, at the flat cut on this plane that the potential found weakest. Where the grains' planes differ, it's the mean of their two slabs. Those faces may be polar, and then lie far above the reconstructed ones that a real crystal would have. The work to those faces is the work of that cleaving less the boundary's energy.", "work_of_cleaving_the_perfect_crystal_J_m2": 4.09, "work_of_separation_to_those_faces_J_m2": 2.12}, "r²SCAN_form": {"about": "A bond joins unlike atoms within 2.58 Å, so any between like atoms go uncounted. An atom is disturbed if its nearest shells, of twelve or more atoms, lie, as a root mean square, over a tenth of the shortest bond from their places in either grain. A hole's radius is the distance from its middle to the nearest nucleus. Counts are for one boundary.", "excess_volume_A3_per_A2": 0.05, "repeat_in_coincidence_cells": 1, "repeat's_area_A2": 66.1, "the_boundary's_plane_is": "no mirror or glide plane", "disturbed_atoms_per_nm2": 63.5, "net_bonds_missing_per_nm2": 3.0, "bonds_cut_in_separation_per_nm2": 18.1, "shortest_distances_A": {"bicrystal": {"O–O": 2.46, "O–Sn": 1.93, "Sn–Sn": 3.13}, "bulk": {"O–O": 2.61, "O–Sn": 2.06, "Sn–Sn": 3.2}}, "roomiest_hole's_radius_A": {"bicrystal": 2.11, "bulk": 1.9}}, "r²SCAN_sites": {"about": "The 12 most disturbed of the boundary's unlike sites, and then the bulk's.", "columns": ["element", "height_over_the_boundary_A", "in_each_repeat", "bonds", "shortest_bond_A", "mean_bond_A", "voronoi_volume_A3", "bader_charge_e"], "rows": [["Sn", 0.13, 1, 5, 2.0, 2.06, 10.4, 2.52], ["Sn", -0.14, 1, 6, 2.0, 2.07, 9.0, 2.59], ["Sn", 0.37, 1, 5, 1.93, 2.06, 10.8, 2.53], ["O", 0.21, 1, 3, 2.0, 2.06, 12.8, -1.29], ["O", -0.96, 1, 3, 2.04, 2.1, 13.5, -1.29], ["O", 0.16, 1, 3, 2.0, 2.03, 12.9, -1.3], ["O", -0.69, 1, 3, 2.01, 2.03, 11.5, -1.3], ["O", 0.14, 1, 2, 1.93, 1.96, 14.3, -1.26], ["Sn", 0.52, 1, 6, 1.99, 2.12, 10.1, 2.58], ["O", 1.32, 1, 3, 1.99, 2.02, 11.2, -1.3], ["O", 0.22, 1, 3, 2.05, 2.15, 15.7, -1.28], ["O", -1.2, 1, 3, 2.02, 2.06, 12.4, -1.31], ["Sn", "bulk", null, 6, 2.06, 2.06, 9.0, 2.63], ["O", "bulk", null, 3, 2.06, 2.06, 13.6, -1.31]]}, "band_edges_eV": {"about": "The bicrystal's levels are of its sampled k-points alone, which can miss their extremes by tenths of an eV, and a level within about 0.05 eV of an edge can't be told from it. The grains' edges are the perfect crystal's, aligned by the potentials at the atoms in their middles, and where the grains differ, the edge nearer to midgap is taken, and their offset alone narrows the cell's gap. A level beyond its edge, or a gap wider than the crystal's, comes from that sampling or the thin grains, and means only that no level was found in the gap there.", "r²SCAN": {"gap": 0.81, "the_perfect_crystal's_gap": 1.78, "highest_filled_level_over_the_valence_edge": 0.49, "lowest_empty_level_over_the_conduction_edge": -0.26, "upper_grain's_edges_over_the_lower's": -0.21}, "HSE06": {"gap": 1.89, "the_perfect_crystal's_gap": 2.93, "highest_filled_level_over_the_valence_edge": 0.54, "lowest_empty_level_over_the_conduction_edge": -0.28, "upper_grain's_edges_over_the_lower's": -0.22}, "PBEsol": {"gap": 0.17, "the_perfect_crystal's_gap": 0.92, "highest_filled_level_over_the_valence_edge": 0.38, "lowest_empty_level_over_the_conduction_edge": -0.19, "upper_grain's_edges_over_the_lower's": -0.18}}, "r²SCAN_other_forms": [{"repeat_in_coincidence_cells": 1, "boundary_energy_J_m2": 2.025, "excess_volume_A3_per_A2": 0.36}, {"repeat_in_coincidence_cells": 1, "boundary_energy_J_m2": 2.085, "excess_volume_A3_per_A2": 0.25}], "r²SCAN_structure": {"about": "The relaxed bicrystal, in Cartesian Å. One boundary lies at z = 14.85, and the other at about -1.", "cell": [[7.453, 0.0, 0.0], [2.749, 8.873, 0.0], [1.906, 0.904, 29.696]], "atoms": ["Sn 6.66 1.24 0.19", "O 4.87 8.15 0.30", "O 5.12 5.18 0.31", "Sn 2.94 1.21 0.39", "O 4.80 0.66 0.89", "O 7.84 6.64 1.18", "Sn 3.34 4.78 1.26", "Sn 7.11 4.85 1.32", "O 6.40 2.84 1.50", "O 9.83 8.75 1.66", "O 1.51 4.08 1.94", "O 2.22 1.18 2.27", "Sn 4.19 8.16 2.35", "Sn 7.94 8.16 2.39", "O 3.45 6.27 2.61", "O 3.89 3.42 2.75", "O 6.01 7.62 3.07", "O 6.38 4.78 3.23", "Sn 5.76 2.82 3.44", "Sn 2.06 2.84 3.49", "O 5.12 0.88 3.71", "O 8.37 6.92 3.99", "O 7.64 2.25 4.11", "O 3.45 8.25 4.30", "Sn 6.48 6.33 4.59", "Sn 2.76 6.34 4.61", "O 2.06 4.41 4.82", "O 2.55 1.55 5.03", "O 4.61 5.76 5.26", "O 5.09 2.88 5.40", "Sn 0.68 0.94 5.65", "Sn 4.42 0.94 5.66", "O 6.45 7.89 5.92", "O 6.97 5.02 6.10", "O 6.28 0.36 6.34", "O 9.54 6.36 6.56", "Sn 5.10 4.44 6.77", "Sn 8.83 4.44 6.77", "O 8.11 2.51 6.97", "O 3.93 8.51 7.19", "O 3.23 3.86 7.43", "O 3.75 0.98 7.61", "Sn 5.78 7.93 7.87", "Sn 9.52 7.94 7.88", "O 5.11 5.99 8.13", "O 5.59 3.12 8.27", "O 7.65 7.32 8.50", "O 8.14 4.47 8.72", "Sn 7.44 2.53 8.92", "Sn 3.72 2.54 8.94", "O 6.75 0.63 9.23", "O 10.02 6.63 9.42", "O 1.83 1.96 9.54", "O 5.08 8.00 9.82", "Sn 8.15 6.03 10.04", "Sn 4.44 6.05 10.09", "O 3.82 4.09 10.30", "O 4.19 1.25 10.46", "O 6.31 5.46 10.78", "O 6.75 2.60 10.93", "Sn 2.27 0.71 11.14", "Sn 6.01 0.72 11.19", "O 7.98 7.70 11.26", "O 8.69 4.79 11.59", "O 10.57 9.00 11.87", "O 3.80 6.04 12.04", "Sn 3.09 4.02 12.21", "Sn 6.86 4.09 12.27", "O 2.36 2.23 12.35", "O 5.40 8.21 12.64", "Sn 7.26 7.66 13.14", "O 5.08 3.69 13.22", "O 5.33 0.72 13.23", "Sn 3.54 7.63 13.34", "O 9.12 6.94 13.64", "O 6.80 5.72 13.65", "O 7.89 3.37 13.89", "O 2.91 4.58 14.15", "Sn 8.55 5.23 14.71", "Sn 4.79 4.70 14.97", "O 3.07 1.98 14.99", "O 6.77 8.16 15.01", "O 4.21 6.61 15.06", "O 10.68 8.95 15.07", "Sn 4.83 1.21 15.21", "Sn 8.57 2.01 15.37", "O 6.46 2.34 15.99", "O 8.77 3.90 16.17", "O 8.76 6.64 16.21", "O 6.37 5.29 16.26", "Sn 10.60 7.42 16.65", "O 4.35 3.69 16.76", "Sn 6.86 7.27 16.80", "O 7.56 9.25 17.07", "O 5.02 7.85 17.41", "O 1.80 1.85 17.49", "Sn 6.26 3.72 17.67", "Sn 2.46 3.79 17.79", "O 3.12 5.79 17.98", "O 10.12 8.68 18.17", "O 8.05 4.29 18.58", "O 7.56 7.24 18.72", "Sn 4.55 9.23 18.87", "Sn 8.26 9.18 18.93", "O 6.15 2.26 19.09", "O 5.71 5.13 19.17", "O 3.65 0.90 19.60", "O 3.24 3.75 19.67", "Sn 3.87 5.73 19.88", "Sn 7.54 5.65 20.01", "O 4.51 7.66 20.21", "O 8.74 1.69 20.38", "O 9.45 6.22 20.65", "O 9.00 9.14 20.83", "Sn 6.89 2.22 21.07", "Sn 3.14 2.23 21.08", "O 7.51 4.15 21.40", "O 7.09 7.01 21.50", "O 5.02 2.77 21.73", "O 4.60 5.63 21.83", "Sn 8.97 7.55 22.15", "Sn 5.22 7.56 22.16", "O 5.86 9.51 22.40", "O 2.66 3.55 22.58", "O 10.82 8.09 22.85", "O 7.60 2.11 23.01", "Sn 4.57 4.13 23.22", "Sn 8.24 4.05 23.34", "O 8.87 6.02 23.56", "O 8.45 8.88 23.63", "O 6.40 4.65 24.06", "O 5.95 7.51 24.14", "Sn 6.59 9.47 24.29", "Sn 10.31 9.42 24.36", "O 4.54 2.54 24.51", "O 4.06 5.49 24.64", "O 1.98 1.10 25.06", "O 8.98 3.99 25.25", "Sn 9.65 5.99 25.44", "Sn 5.84 6.06 25.55", "O 10.31 7.93 25.74", "O 7.09 1.93 25.82", "O 7.30 9.40 26.15", "Sn 5.25 2.50 26.43", "O 7.76 6.09 26.46", "Sn 8.96 2.36 26.58", "O 5.74 4.49 26.97", "O 3.34 3.13 27.02", "O 3.34 5.88 27.06", "O 5.65 7.43 27.24", "Sn 10.99 7.77 27.86", "Sn 7.28 8.57 28.01", "O 11.63 9.70 28.16", "O 7.90 3.16 28.17", "O 5.34 1.62 28.22", "O 9.03 7.79 28.24", "Sn 7.32 5.08 28.25", "Sn 3.56 4.55 28.52", "O 9.20 5.20 29.07", "O 4.22 6.40 29.34", "O 5.31 4.06 29.58", "O 2.99 2.84 29.58"]}, "notes_on_the_results": {"doubts": ["Few or none of the search's random starts led straight to this form, so a lower one may well exist.", "The grains are distorted even in their middles (an atom's neighbours lie up to 0.13 Å from their places), so the two boundaries interact. ", "Its other forms may differ from it only in their grains' thickness."]}, "run_times": ["search for the boundary's low forms, on the learned potential NEP89 (in LAMMPS) and the learned potential PET-MAD, 4 runs: 1,692 to 2,349 s each on 16 vCPUs (AMD EPYC, Intel Xeon).", "r²SCAN relaxation of the bulk, in our DFT code (6 atoms): 7 s on 16 vCPUs (AMD EPYC).", "r²SCAN relaxation of one form of the boundary, with single points of it and of the perfect crystal, in our DFT code, 4 runs (156 to 162 atoms): 172 to 292 s each on 16 vCPUs (AMD EPYC, Intel Xeon).", "r²SCAN single points of the bicrystal and the perfect crystal, in our DFT code (162 atoms): 402 s on 16 vCPUs (Intel Xeon).", "search for the weakest cut, on the learned potential PET-MAD (162 atoms): 266 s on 16 vCPUs (AMD EPYC).", "r²SCAN relaxation and single point of the cleaved cell, in our DFT code, 2 runs (78 to 162 atoms): 16 to 31 s each on one H100.", "HSE06 relaxation of the bulk, in our DFT code (6 atoms): 44 s on 16 vCPUs (AMD EPYC).", "HSE06 single points of the bicrystal and the perfect crystal, in our DFT code (162 atoms): 81 s on one H100.", "HSE06 single point of the cleaved cell, in our DFT code (162 atoms): 79 s on one H100.", "PBEsol relaxation of the bulk, in our DFT code (6 atoms): 8 s on 16 vCPUs (AMD EPYC).", "PBEsol single points of the bicrystal and the perfect crystal, in our DFT code (162 atoms): 17 s on one H100.", "PBEsol single point of the cleaved cell, in our DFT code (162 atoms): 17 s on one H100.", "r²SCAN single points of the bicrystal and the perfect crystal, in our DFT code, 2 runs (162 atoms): 16 to 17 s each on one H100.", "search for the perfect crystal's weakest flat cut, on the learned potential PET-MAD (78 atoms): 94 s on 8 vCPUs (AMD EPYC)."]}